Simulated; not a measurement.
{"material": "amorphous SiO₂/largely crystalline HfO₂ with an oxide layer of 50% Al and 50% In", "family": "dipole layers between amorphous silica and largely crystalline hafnia", "design": {"dopant": "Al", "codopant": "In", "share": 50}, "added_cations_1e14_per_cm2": {"Al": 3.63, "In": 3.63}, "method": "Learned potentials made this structure. NEP89 quenched the two films, and PET-MAD relaxed them, and then, with every mass set to 25 u, melted the middle of the stack at 5000 K, held it at 3200 K for 4.5 ps, cooled it to 1400 K in 9 ps and then to 100 K, and relaxed it. r²SCAN at 500 eV (PAW, Γ point, dipole correction) then relaxed it for up to 12 steps, towards 0.12 eV/Å. Atoms tagged 0 stayed where the potentials put them, and those tagged 2 moved as one body. The undoped stacks' and crystalline oxides' values were calculated beforehand in the DFT code, with the same PAW files. A threshold shift is the vacuum step of a blank, which is the same stack with a layer of HfO₂, less this stack's.", "check_against_measurements": "This method missed its check: for six elements, differences between mean shifts were 0.32 V off, where 0.25 was allowed and predicting no change gives 0.44. That supports a large change's direction, and not its size. The other quantities are unchecked. Measured with Al alone, in other stacks: +40 mV for each 10¹⁴/cm² (Suarez-Segovia et al., IEEE Electron Device Letters), and +0.12 V for 0.56 nm of its oxide (Zheng et al., IEEE Transactions on Electron Devices, 2022). No measured shift was compared for In.", "limits": "There is no silicon channel, gate metal or fixed charge, and the layer was put at the interface by hand. The potentials have no explicit long-range electrostatics. PET-MAD's energies favour large dipoles more than r²SCAN's do, so it probably exaggerates differences between layers. The slab's free faces can set its gap. The melt's height is fixed by an assumed volume for each oxide, which the added thickness mostly repeats.", "note": "This is one small glass. Its step scatters from glass to glass by 0.6 to 1.2 V, depending on the layer, so only the mean of many is a prediction. A state's shares are as the DFT code divides it among the atoms, and another division would give other shares.", "zero_of_the_shifts": "The blank only adds HfO₂ to HfO₂, which should shift nothing, yet its vacuum step lies 0.26 ± 0.05 V from that of the stack with no layer, for an unknown cause. So the zero of these shifts is unsure by about that much, and those from the blank were mostly more negative than the measured ones.", "threshold_shift_of_all_cells_V": {"mean": 0.037, "standard_error": 0.075, "cells": 128, "mean_from_the_stack_with_no_layer": 0.302}, "r2SCAN": {"vacuum_step_hafnia_less_silica_eV": -2.183, "slab_gap_eV": 3.67, "highest_filled_state_shares": {"Si": 0.03, "O": 0.96, "Hf": 0.0, "In": 0.0, "Al": 0.01}, "lowest_empty_state_shares": {"Si": 0.03, "O": 0.58, "Hf": 0.08, "In": 0.29, "Al": 0.02}, "threshold_shift_V": 0.582, "largest_force_left_eV_per_angstrom": 0.107, "dopants": {"Al": {"effective_coordination_number": 4.2, "oxygen_bond_angstrom": 1.804, "share_of_its_oxygens_on_Si": 0.5, "share_of_its_oxygens_on_Hf": 0.38}, "In": {"effective_coordination_number": 4.8, "oxygen_bond_angstrom": 2.11, "share_of_its_oxygens_on_Si": 0.26, "share_of_its_oxygens_on_Hf": 0.68}}, "Si_O_Si_bridges": 42, "oxygens_on_one_Si": 12, "O_O_bonds": 0}, "structure_from_the_learned_potentials": {"cell_angstrom": [10.5, 10.5, 29.0], "elements": "Si Si Si Si O Si O O O O O O O O Si O Si O O O O Si Si O Si O Si Si O Si O Si O O Si O O Si Si O Si O O O Si O Si O O O O O O O O Si O O O Si O O O O O O Si O O O Si O O O O Hf Hf Hf O O Hf O Hf O Hf O O Hf O O Hf Hf O O Hf Hf O O Hf Hf O O O O Hf O O Hf O Hf O O Hf O O O O O O O Hf O O O O Hf Hf O O O O O Hf Hf O O O O O O O O Hf Hf O O O O In O Al O In O O Al In Al O O O In O Al", "tags": "10110101010010101001100110010000001010010001110011011111001011010101111012222222211112211112212111111122111221212121221211121121221112221212222211111111111111111111", "positions_angstrom": [[6.738, 0.776, 15.25], [0.029, 0.477, 6.393], [5.282, 1.148, 11.227], [1.382, 0.866, 10.002], [0.359, 4.674, 5.754], [9.174, 1.708, 10.519], [9.82, 3.483, 7.776], [9.005, 1.463, 12.121], [0.684, 6.24, 7.964], [3.61, 1.415, 15.256], [0.181, 1.954, 5.742], [3.672, 9.9, 8.045], [9.715, 7.398, 10.509], [10.15, 7.222, 5.765], [4.564, 3.812, 9.71], [7.643, 7.976, 5.843], [10.308, 6.255, 9.421], [6.54, 6.491, 7.641], [8.519, 3.264, 5.473], [4.781, 0.005, 10.213], [0.738, 8.39, 12.357], [5.299, 6.483, 8.653], [2.772, 0.63, 7.444], [5.638, 10.047, 15.5], [8.043, 0.194, 12.489], [7.267, 3.893, 7.695], [9.726, 9.904, 8.914], [2.201, 5.039, 11.268], [4.418, 3.445, 8.145], [9.18, 8.419, 6.27], [9.658, 9.838, 5.594], [4.358, 3.107, 6.574], [4.987, 6.878, 5.562], [2.139, 1.494, 8.672], [1.573, 4.783, 14.237], [1.559, 10.446, 6.602], [7.838, 5.576, 16.024], [0.732, 6.16, 6.334], [6.57, 6.749, 6.053], [5.232, 8.005, 9.235], [3.713, 6.039, 6.225], [9.44, 8.628, 7.889], [3.912, 6.239, 7.829], [5.337, 2.606, 10.478], [4.149, 9.213, 9.471], [0.968, 5.567, 10.366], [8.556, 4.02, 8.65], [9.779, 0.637, 7.838], [6.704, 0.529, 11.68], [9.7, 5.64, 17.832], [2.232, 6.563, 5.832], [0.238, 1.978, 10.264], [5.371, 5.256, 9.741], [9.241, 7.094, 13.423], [8.396, 3.016, 9.932], [9.714, 7.99, 12.091], [7.074, 5.351, 5.402], [8.817, 5.601, 8.973], [0.247, 5.2, 15.033], [9.993, 3.36, 6.165], [1.461, 4.514, 12.641], [4.441, 1.32, 12.584], [3.708, 4.437, 5.877], [0.688, 9.882, 9.586], [3.584, 1.677, 6.485], [3.384, 6.05, 11.896], [7.146, 3.866, 6.071], [3.088, 3.991, 10.41], [3.01, 8.561, 10.388], [8.715, 0.211, 9.918], [4.06, 5.83, 13.356], [5.812, 2.971, 5.84], [2.496, 2.91, 17.815], [0.734, 6.702, 23.545], [7.737, 6.702, 23.538], [4.237, 0.083, 22.067], [5.986, 2.748, 23.168], [7.736, 0.085, 22.069], [5.986, 4.218, 21.775], [9.489, 6.747, 21.582], [9.486, 2.747, 23.174], [7.937, 8.097, 19.488], [4.296, 9.694, 17.516], [9.311, 8.288, 16.894], [9.52, 6.738, 15.348], [5.988, 6.746, 21.582], [9.487, 4.218, 21.784], [4.209, 4.233, 18.269], [0.77, 7.879, 15.427], [4.273, 5.663, 19.9], [0.812, 9.216, 17.008], [7.737, 5.333, 22.065], [7.732, 3.895, 23.595], [0.678, 5.589, 19.958], [0.737, 5.335, 22.07], [7.747, 4.658, 18.044], [4.097, 2.818, 19.722], [7.757, 5.63, 19.791], [0.676, 4.104, 18.208], [2.488, 1.453, 19.441], [0.422, 0.272, 15.676], [5.296, 0.885, 17.723], [2.483, 1.499, 21.585], [2.485, 9.471, 21.784], [9.667, 1.514, 19.566], [0.789, 0.331, 20.05], [2.992, 8.77, 16.162], [0.734, 0.085, 22.07], [5.988, 1.495, 21.585], [5.925, 7.21, 19.343], [2.483, 6.749, 21.587], [2.334, 0.102, 17.831], [4.236, 5.334, 22.066], [5.858, 5.901, 17.823], [4.238, 6.7, 23.54], [0.855, 7.995, 18.792], [9.486, 9.47, 21.779], [4.237, 3.893, 23.593], [4.197, 0.255, 19.943], [5.987, 9.467, 21.778], [5.786, 1.632, 19.444], [7.702, 0.625, 19.742], [6.247, 3.398, 18.521], [0.736, 1.453, 23.545], [4.676, 4.106, 16.285], [9.607, 6.957, 19.384], [2.486, 2.747, 23.17], [0.001, 2.695, 16.721], [7.735, 9.144, 23.595], [0.733, 9.145, 23.596], [6.059, 8.708, 17.913], [0.817, 2.804, 19.684], [2.471, 6.812, 19.464], [2.485, 7.998, 23.172], [4.237, 9.142, 23.594], [0.737, 3.895, 23.598], [9.0, 3.213, 18.672], [7.737, 1.452, 23.544], [3.953, 8.092, 18.972], [4.236, 1.451, 23.539], [2.486, 4.22, 21.781], [9.486, 1.498, 21.588], [5.987, 7.996, 23.168], [9.485, 7.996, 23.168], [7.732, 0.218, 14.074], [2.408, 5.414, 18.033], [6.076, 2.183, 14.899], [2.092, 0.436, 11.367], [7.924, 9.601, 17.967], [2.644, 6.142, 14.337], [2.138, 9.207, 11.734], [7.871, 0.849, 16.475], [4.216, 10.416, 13.998], [8.682, 9.247, 12.142], [2.365, 3.577, 14.913], [2.374, 7.937, 14.704], [1.845, 1.864, 16.048], [4.44, 2.99, 14.847], [2.982, 8.93, 13.365], [9.818, 0.196, 17.973], [5.079, 6.875, 14.076], [5.838, 5.694, 15.581], [4.644, 4.363, 13.664], [9.615, 1.176, 16.462]]}, "structure_after_r2SCAN": {"cell_angstrom": [10.5, 10.5, 29.0], "elements": "Si Si Si Si O Si O O O O O O O O Si O Si O O O O Si Si O Si O Si Si O Si O Si O O Si O O Si Si O Si O O O Si O Si O O O O O O O O Si O O O Si O O O O O O Si O O O Si O O O O Hf Hf Hf O O Hf O Hf O Hf O O Hf O O Hf Hf O O Hf Hf O O Hf Hf O O O O Hf O O Hf O Hf O O Hf O O O O O O O Hf O O O O Hf Hf O O O O O Hf Hf O O O O O O O O Hf Hf O O O O In O Al O In O O Al In Al O O O In O Al", "tags": "10110101010010101001100110010000001010010001110011011111001011010101111012222222211112211112212111111122111221212121221211121121221112221212222211111111111111111111", "positions_angstrom": [[6.783, 0.818, 15.048], [0.029, 0.477, 6.393], [5.326, 1.184, 11.18], [1.388, 0.884, 10.0], [0.359, 4.674, 5.754], [9.171, 1.716, 10.475], [9.82, 3.483, 7.776], [8.973, 1.466, 12.062], [0.684, 6.24, 7.964], [3.714, 1.33, 15.034], [0.181, 1.954, 5.742], [3.672, 9.9, 8.045], [9.794, 7.395, 10.449], [10.15, 7.222, 5.765], [4.624, 3.795, 9.691], [7.643, 7.976, 5.843], [10.31, 6.227, 9.375], [6.54, 6.491, 7.641], [8.519, 3.264, 5.473], [4.796, -0.001, 10.225], [0.783, 8.363, 12.322], [5.299, 6.483, 8.653], [2.772, 0.63, 7.444], [5.731, 10.034, 15.178], [8.097, 0.145, 12.44], [7.267, 3.893, 7.695], [9.726, 9.904, 8.914], [2.196, 4.984, 11.119], [4.418, 3.445, 8.145], [9.18, 8.419, 6.27], [9.658, 9.838, 5.594], [4.358, 3.107, 6.574], [4.987, 6.878, 5.562], [2.139, 1.494, 8.672], [1.714, 4.758, 14.063], [1.559, 10.446, 6.602], [7.9, 5.472, 15.61], [0.732, 6.16, 6.334], [6.57, 6.749, 6.053], [5.258, 8.006, 9.241], [3.713, 6.039, 6.225], [9.44, 8.628, 7.889], [3.912, 6.239, 7.829], [5.485, 2.596, 10.378], [4.172, 9.213, 9.445], [0.934, 5.431, 10.245], [8.556, 4.02, 8.65], [9.779, 0.637, 7.838], [6.64, 0.429, 11.805], [9.761, 5.719, 17.333], [2.232, 6.563, 5.832], [0.238, 1.984, 10.258], [5.391, 5.255, 9.74], [9.314, 6.981, 13.296], [8.392, 3.026, 9.929], [9.767, 7.938, 12.033], [7.074, 5.351, 5.402], [8.817, 5.601, 8.973], [0.468, 5.12, 15.005], [9.993, 3.36, 6.165], [1.442, 4.531, 12.494], [4.419, 1.517, 12.473], [3.708, 4.437, 5.877], [0.672, 9.9, 9.618], [3.584, 1.677, 6.485], [3.321, 6.096, 11.635], [7.146, 3.866, 6.071], [3.14, 3.89, 10.389], [2.983, 8.56, 10.278], [8.685, 0.216, 9.897], [4.123, 5.864, 13.02], [5.812, 2.971, 5.84], [2.545, 3.003, 17.354], [0.788, 6.815, 23.062], [7.792, 6.814, 23.055], [4.291, 0.196, 21.585], [6.04, 2.86, 22.685], [7.791, 0.198, 21.586], [6.041, 4.331, 21.292], [9.543, 6.859, 21.1], [9.54, 2.86, 22.692], [7.957, 8.188, 19.151], [4.345, 9.789, 17.165], [9.364, 8.218, 16.75], [9.638, 6.637, 15.236], [6.042, 6.858, 21.099], [9.542, 4.331, 21.301], [4.25, 4.305, 17.789], [0.826, 7.834, 15.2], [4.329, 5.738, 19.43], [0.893, 9.277, 16.675], [7.791, 5.446, 21.582], [7.787, 4.008, 23.112], [0.714, 5.683, 19.461], [0.791, 5.448, 21.588], [7.784, 4.701, 17.609], [4.159, 2.912, 19.261], [7.819, 5.724, 19.317], [0.726, 4.189, 17.696], [2.539, 1.589, 18.98], [0.429, 0.22, 15.242], [5.372, 0.984, 17.273], [2.538, 1.611, 21.102], [2.54, 9.584, 21.301], [9.743, 1.616, 19.085], [0.852, 0.446, 19.578], [3.012, 8.785, 15.884], [0.789, 0.198, 21.588], [6.043, 1.608, 21.102], [5.969, 7.269, 18.896], [2.537, 6.862, 21.104], [2.365, 0.217, 17.4], [4.291, 5.446, 21.584], [5.909, 5.986, 17.342], [4.292, 6.813, 23.058], [0.946, 8.108, 18.437], [9.54, 9.582, 21.296], [4.292, 4.005, 23.11], [4.248, 0.342, 19.444], [6.042, 9.58, 21.295], [5.852, 1.732, 18.98], [7.768, 0.727, 19.323], [6.303, 3.486, 18.105], [0.79, 1.565, 23.063], [4.768, 4.082, 15.852], [9.641, 7.088, 18.872], [2.541, 2.86, 22.688], [0.046, 2.639, 16.313], [7.789, 9.256, 23.113], [0.788, 9.258, 23.113], [6.107, 8.812, 17.549], [0.878, 2.914, 19.208], [2.526, 6.881, 18.998], [2.54, 8.11, 22.689], [4.291, 9.255, 23.112], [0.791, 4.008, 23.115], [9.083, 3.332, 18.237], [7.791, 1.565, 23.062], [4.007, 8.171, 18.575], [4.29, 1.563, 23.057], [2.541, 4.332, 21.299], [9.54, 1.611, 21.106], [6.041, 8.108, 22.685], [9.54, 8.109, 22.686], [7.966, 0.221, 14.053], [2.47, 5.503, 17.547], [6.145, 2.176, 14.529], [2.116, 0.444, 11.351], [7.963, 9.688, 17.653], [2.763, 6.121, 14.114], [2.126, 9.196, 11.616], [7.861, 0.995, 16.307], [4.304, 10.394, 13.699], [8.74, 9.206, 12.081], [2.542, 3.484, 14.543], [2.411, 7.914, 14.448], [1.882, 1.8, 15.648], [4.471, 2.923, 14.399], [3.078, 8.895, 13.144], [9.884, 0.209, 17.549], [5.175, 6.902, 13.673], [5.927, 5.64, 15.115], [4.718, 4.391, 13.275], [9.625, 1.151, 16.007]]}, "run_times": ["melt and quench of 2 cells with the learned potential PET-MAD, 64 runs (164 atoms): 1,983 to 5,738 s each on 4 vCPUs (AMD EPYC, Intel Xeon).", "r²SCAN relaxation, 128 runs (164 atoms): 97 to 1,461 s each on 16 vCPUs (AMD EPYC, Intel Xeon).", "HSE06 single point, 4 runs (164 atoms): 412 to 609 s each on 16 vCPUs (AMD EPYC)."]}